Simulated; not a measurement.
{"fragment": "RhCp(CO)2", "formula": "RhC7H5O2", "abbreviations": {"Cp": "cyclopentadienyl, C5H5"}, "face": "Rh(211)", "about": "Part of a network of reactions for the thermal atomic layer deposition of Rh on itself. The slab was cut from the crystal at rev-vdW-DF2's lattice (a = 3.811 Å), and is 8.4 Å thick, with its lowest 50% of atoms held. It has (111) terraces three atoms wide, between (100) steps. In rev-vdW-DF2's tests of this slab with Cl, CO and an adatom, a finer k-mesh than the energies' moved an energy of adsorption by up to 0.02 eV (1.3%), a wider cell (where the site was the same) by 0.006 eV (0.4%), and more held layers by 0.03 eV (1.7%), where the percentages are of those energies' mean size. The clean slab has no moment in rev-vdW-DF2, but r²SCAN+rVV10 has a magnetic state that is 2 meV an atom lower, which isn't used.", "method": "Plane-wave PAW DFT. rev-vdW-DF2 made the structures and vibrations, from starts that learned potentials proposed, and r²SCAN+rVV10, optB88-vdW and RPBE are single points on those structures. optB88-vdW is close kin to rev-vdW-DF2, so their agreement shows little, and RPBE has no dispersion, so it binds large fragments too weakly. A star marks what is adsorbed. Each fragment is alone in its cell on a clean face, where a film that grows is crowded and rough. Energies are electronic, with no zero-point energy unless they say so. The slab is Rh120, with its lowest 60 atoms held, in a cell of 1.78 nm² by 25 Å, with a dipole correction. Its k-mesh is 2×2 shifted for structures and 2×2 shifted for energies, which are extrapolated from a Gaussian smearing of 0.2 eV. Each energy had a search for lower electronic states. rev-vdW-DF2's also tested for a magnet, and the other methods have spin only where it found one. Free molecules and solids were relaxed in rev-vdW-DF2 too, in cells and meshes of their own, and each method has one cutoff for them and the slab. Atoms count as bonded within 1.22 times the sum of their covalent radii plus 0.1 Å, and hollows of different stacking aren't told apart. Wavenumbers are with the slab held still, so by the reduced mass the stretch of a bond to one of its atoms is too low, by up to about half where that atom is much the lighter.", "search": "The learned potential PET-MAD relaxed 112 starts, which were made by bringing the free molecule down onto the face, and as that could put its centre on the slab, 72 more that were docked. It then tried 96 changes to the lowest. Another learned potential relaxed 144 more starts. DFT relaxed 3 of the proposed structures.", "known_errors": ["Against 9 binding energies of H, O and small molecules on Ru, Rh and Ir, derived from measurements, the mean absolute error was 0.33 eV (29% of the mean size) in rev-vdW-DF2, 0.49 (43%) in r²SCAN+rVV10, 0.33 (29%) in optB88-vdW and 0.29 (25%) in RPBE. In rev-vdW-DF2, all of them were too strong. RPBE's error is mostly that of NH₃ and two alkanes, which it binds too weakly or not at all. In rev-vdW-DF2, 7 differences between them of over 0.2 eV (0.61 on average) were 25% off, and 100% had the right sign. So rev-vdW-DF2 missed our pass mark (0.2 eV and 25%, with differences under 50% off and 85% right in sign). Trends between faces are barely tested. No measured case had a halogen, a precursor or a large ligand, or was on Mo or a compound.", "In all 26 whole reactions that were checked against tabulated enthalpies (of metal halides, carbonyls and RuO₄), all four methods put the way from the gaseous precursor to the film too far uphill, by a mean 1.6 to 1.9 eV a molecule (47% to 57% of the mean size). Their spread doesn't show this error, and how it's shared among the steps is unknown.", "A random 75 early fragments were searched again, about three times as hard and from another seed. In rev-vdW-DF2 that found a state over 0.1 eV lower (3% of a mean formation energy) in 6 of them, by at most 0.8 eV. The larger ones among them had had about 50 to 65 starts on PET-MAD, where later ones have 112."], "first_starts_that_became_something_else_on_PET-MAD": {"RhCp(CO)* + CO*": 16, "Rh(cyclo[CCHCHCHCH])(CO)2* + H*": 3, "RhH(cyclo[CCHCHCHCH])(CO)2*": 1}, "adsorption_energy_eV": {"reaction": "RhCp(CO)2(g) → RhCp(CO)2*", "rev-vdW-DF2": -4.8, "r²SCAN+rVV10": -5.38, "optB88-vdW": -4.64, "RPBE": -2.58, "range": "2.80 eV, 64% of their mean size (0.74 eV without RPBE)", "signs": "agree"}, "formation_energy_eV": {"reaction": "Rh(solid) + 7 CH4(g) + 2 H2O(g) → RhCp(CO)2* + 13.5 H2(g)", "rev-vdW-DF2": 5.36, "r²SCAN+rVV10": 6.06, "optB88-vdW": 5.33, "RPBE": 8.01, "range": "2.68 eV, 43% of their mean size (0.73 eV without RPBE)", "signs": "agree"}, "desorption": {"about": "Whole, by detailed balance with an ideal gas, assuming that every collision sticks with no barrier, on 15 sites a nm². It may react sooner. The adsorbate's atoms vibrate harmonically on a rigid slab, with imaginary modes and those under 50 cm⁻¹ raised to that, which understates the entropy of what is loosely bound.", "°C": [200, 300, 400], "rev-vdW-DF2_zero_point_change_on_adsorbing_eV": -0.1, "free_energy_of_adsorption_at_10_Pa_eV": {"rev-vdW-DF2": [-3.42, -3.12, -2.82], "r²SCAN+rVV10": [-3.99, -3.69, -3.4], "optB88-vdW": [-3.26, -2.96, -2.66], "RPBE": [-1.19, -0.89, -0.6]}, "log10_rate_constant_per_s": {"rev-vdW-DF2": [-32.6, -23.7, -17.5], "r²SCAN+rVV10": [-38.8, -28.8, -21.8], "optB88-vdW": [-31.0, -22.3, -16.3], "RPBE": [-9.0, -4.2, -0.8], "range": [29.8, 24.6, 21.0], "range_without_RPBE": [7.8, 6.5, 5.5]}}, "in_rev-vdW-DF2": {"bonded": "Rh to 5 Rh; C to 1 Rh (×7)", "bonds_to_the_slab_Å": {"Rh1–Rh(s)": [2.66, 2.7, 2.7, 2.72, 2.73], "C2–Rh(s)": [2.18], "C4–Rh(s)": [2.16], "C6–Rh(s)": [2.2], "C8–Rh(s)": [2.2], "C10–Rh(s)": [2.16], "C12–Rh(s)": [1.99], "C14–Rh(s)": [1.99]}, "own_bonds_Å": {"Rh1–H3": 2.0, "C2–C4": 1.49, "C4–C6": 1.43, "C6–C8": 1.46, "C2–C10": 1.49, "C8–C10": 1.43, "Rh1–C12": 2.0, "C12–O13": 1.18, "Rh1–C14": 2.0, "C14–O15": 1.18}, "bader_charge_e": -0.45, "bader_charges_e": {"Rh1": 0.25, "C2": -0.12, "C4": -0.09, "C6": -0.08, "C8": -0.08, "C10": -0.09, "C12": 0.82, "O13": -1.08, "C14": 0.82, "O15": -1.08}, "work_function_eV": {"clean": 5.14, "with_it": 5.11}, "d_band_centre_of_the_bonded_atoms_when_clean_eV": -1.72, "largest_move_of_a_slab_atom_Å": 0.21, "wavenumbers_cm-1": "34 56 75 107 115 131 152 173 195 196 311 340 344 353 357 368 375 385 406 561 580 740 755 763 775 824 867 898 900 983 1008 1037 1072 1159 1227 1306 1326 1361 1787 1803 2555 3084 3087 3098 3109", "poses_and_their_eV_above_it_on_the_structures_mesh": [["Rh to 5 Rh; C to 1 Rh (×7)", 0.0], ["Rh to 5 Rh; C to 1 Rh (×6)", 0.55], ["Rh to 5 Rh; C to 1 Rh (×4); C to 2 Rh", 0.58]], "structure_Å": "Rh1 0.00 0.00 0.92; C2 2.39 0.49 1.65; H3 1.45 0.29 2.26; C4 3.49 -0.50 1.89; H5 3.28 -1.52 2.21; C6 4.70 0.22 2.15; H7 5.61 -0.21 2.60; C8 4.41 1.65 2.15; H9 5.07 2.39 2.60; C10 3.01 1.82 1.89; H11 2.42 2.68 2.21; C12 -1.30 1.30 1.73; O13 -1.32 1.96 2.70; C14 -0.68 -1.71 1.72; O15 -0.44 -2.33 2.70; Rh(s) 0.37 -1.32 -1.43; Rh(s) -0.18 1.36 -1.43; Rh(s) 2.19 0.45 -0.52; Rh(s) -2.39 0.95 0.09; Rh(s) -1.83 -1.80 0.09; Rh(s) 4.62 -0.46 0.05; Rh(s) 4.07 2.23 0.05"}, "notes_on_the_results": {"doubts": ["It is 0.55 eV higher in rev-vdW-DF2 in the lowest pose found with no bond past the usual limit."]}, "run_times": ["a search for a fragment's poses with the learned potential PET-MAD (135 atoms): 2,460 s on 16 vCPUs (AMD EPYC).", "relaxations with a learned potential, and not DFT (135 atoms): 62 s on one shared H100.", "rev-vdW-DF2 relaxation of a slab, 4 runs (120 to 135 atoms): 124 to 1,361 s each on 16 vCPUs (AMD EPYC, Intel Xeon).", "rev-vdW-DF2 single point on a slab, with a search for lower electronic states, 3 runs (120 to 135 atoms): 351 to 1,272 s each on 16 vCPUs (Intel Xeon).", "r²SCAN+rVV10 single point on a slab, with a search for lower electronic states, 2 runs (120 to 135 atoms): 295 to 544 s each on 16 vCPUs (AMD EPYC).", "optB88-vdW single point on a slab, with a search for lower electronic states, 2 runs (120 to 135 atoms): 85 to 300 s each on 16 vCPUs (AMD EPYC, Intel Xeon).", "RPBE single point on a slab, with a search for lower electronic states, 2 runs (120 to 135 atoms): 114 to 174 s each on 16 vCPUs (AMD EPYC, Intel Xeon).", "rev-vdW-DF2 force constants of an adsorbate by finite differences in the DFT code, 3 runs (135 atoms): 1,715 to 3,371 s each on 16 vCPUs (AMD EPYC, Intel Xeon)."]}